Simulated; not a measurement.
{"formula": "LaCo", "space_group": "R-3m", "property": "Bader charges", "method": {"name": "r²SCAN+rVV10, with Bader's analysis of the density", "program": "our DFT code", "known_error": "In our tests on over 100 crystals, our DFT code's and VASP's mean charges of an element differed by 0.01 e in the median, and by about 0.3 e at most, in perchlorates, where our DFT code's match a calculation with all the electrons."}, "notes": ["A Bader charge is not an oxidation state: in a salt it's usually smaller, and in an alloy it also counts how the atoms share the space.", "Our own script averages the atoms' charges, and gives any maximum of the density on a bond between two like atoms of a non-metal or metalloid to those atoms.", "Electrons between the atoms, as in an electride, count as an atom's unless the density has a maximum there.", "The remaining notes are on the crystal's structure and ground state.", "r²SCAN puts the magnetic metals Cr, Fe and Co too low in energy beside many of their compounds, so one that has been made can seem unstable, most of all where that element is among its competing phases.", "r²SCAN+rVV10 can give a metal moments that are too large, or that the real one lacks, and can choose the wrong order."], "caution": "The crystal's structure or ground state is in some doubt; see the notes after the results.", "structure": {"cell": {"a": 4.009, "c": 21.716}, "sites": [["La", "6c", 0, 0, 0.092], ["Co", "6c", 0, 0, 0.3332]], "relaxed_in": "r²SCAN+rVV10", "starting_structure": "a calculated one from the Open Quantum Materials Database"}, "values": {"mean_charges_e": {"La": 0.82, "Co": -0.82}, "mean_basin_volumes_Å3": {"La": 31.8, "Co": 18.6}}, "ground_state": {"method": "r²SCAN+rVV10", "program": "our DFT code", "energy_above_hull_meV_per_atom": 54, "magnetic_order": "ferromagnetic"}, "notes_on_the_results": {"notes": ["The remaining notes are on the crystal's structure and ground state.", "The crystal's strongest bonds, judged by their lengths, formed layers before its relaxation, and now form a three-dimensional network.", "The crystal lies 54 meV per atom above another structure of this formula, one from our own calculations in space group P6_3/mmc."]}, "run_times": {"this_property": ["Our DFT code, r²SCAN+rVV10 single point with Bader charges (4 atoms, 2,646 k-points, spin-polarised): 54 s on 16 vCPUs (AMD EPYC)."]}}